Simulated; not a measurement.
{"formula": "La5Ru2In", "space_group": "I4/mcm", "property": "orbital make-up of the electronic states", "method": {"name": "r²SCAN, with Löwdin's projections of the states", "program": "our DFT code", "known_error": "In our tests on 61 crystals, our DFT code and VASP agreed within 0.05 eV on a centre and 1 point on a share nine times in ten, but another choice of orbitals often changes a share by 10 to 60% of itself, and typically moves a centre by 0.1 eV, or by 0.3 for an early metal's d and 0.7 for a metal's p."}, "notes": ["Our DFT code projects the states on free atoms' orbitals, made orthogonal by Löwdin's method, and our own script averages over energy, so counts and shares are approximate.", "A shell's centre is the mean energy of the middle 80% of its filled states, over all its element's atoms, and its marks are the means around their 10% and 90% points. Its count includes its share of the bonds, so a formally empty shell has one too.", "Energies are from the Fermi level, and states are counted down to −12 eV, or −17 for La 5d, In 5s and In 5p. A shell may have gaps between its marks, so its centre is a mean and needn't be a level. Weight in a distant band can pull a mark far out, and the centre too.", "Densities of states are of both spins, and are converged to about 5%, except beside narrow peaks and in dips. Those at the Fermi level are averaged over about 0.1 eV, so beside a steep edge they take in its tail.", "The rest of the states lies in shells that aren't named, such as most elements' outer s, or in no orbital, as between the atoms. Most metals' empty p shells aren't projected on, so their neighbours' counts and shares take in part of that weight.", "The d shell of La is wide enough to take in part of the neighbours' states, so its weight in the filled states and at the Fermi level can be too high.", "The f shell of La is empty in the free atom, so its count is mixed in from other states, and its weight in the filled states and at the Fermi level depends much on the projection.", "These states are calculated without spin–orbit coupling, which would split In 5p."], "structure": {"cell": {"a": 7.992, "c": 14.648}, "sites": [["La", "4c", 0, 0, 0], ["La", "16l", 0.1656, 0.6656, 0.1274], ["Ru", "8h", 0.3569, 0.8569, 0], ["In", "4a", 0, 0, 0.25]], "relaxed_in": "r²SCAN", "starting_structure": "a calculated one from the Alexandria database"}, "values": {"filled_shells": {"La 5d": {"electrons_per_atom": 2.1, "centre_eV": -1.83, "lower_mark_eV": -3.4, "upper_mark_eV": -0.4}, "La 4f": {"electrons_per_atom": 0.2, "centre_eV": -1.49, "lower_mark_eV": -2.7, "upper_mark_eV": -0.3}, "Ru 4d": {"electrons_per_atom": 7.4, "centre_eV": -2.02, "lower_mark_eV": -2.8, "upper_mark_eV": -1.2}, "In 5s": {"electrons_per_atom": 1.2, "centre_eV": -5.37, "lower_mark_eV": -5.6, "upper_mark_eV": -4.1}, "In 5p": {"electrons_per_atom": 2.3, "centre_eV": -1.15, "lower_mark_eV": -2.5, "upper_mark_eV": -0.4}}, "states_at_the_fermi_level_per_eV_per_atom": 0.98, "mean_states_per_eV_per_atom_in_ranges_from_the_fermi_level": {"−1.5 to 0 eV": 0.87, "−0.3 to 0 eV": 0.74, "0 to 0.3 eV": 1.11, "0 to 1.5 eV": 1.28}, "shares_at_the_fermi_level_percent": {"La 5d": 62, "Ru 4d": 8, "In 5p": 8, "La 4f": 6, "the rest": 15}, "states_at_the_fermi_level_per_eV_per_atom_of_its_element": {"La 5d": 0.97, "La 4f": 0.099, "Ru 4d": 0.33, "In 5s": 0.031, "In 5p": 0.61}}, "ground_state": {"method": "r²SCAN", "program": "our DFT code", "energy_above_hull_meV_per_atom": 38, "magnetic_order": "none"}, "notes_on_the_results": {"notes": ["Within 1.5 eV of the Fermi level the density of states, per eV and atom and averaged over about 0.1 eV, is highest (1.94) at +1.45 eV. Within 1.5 eV of the Fermi level it is lowest (0.30) at −0.35 eV."]}, "run_times": {"this_property": ["Our DFT code, r²SCAN single point with density of states (16 atoms, 5×5×5 k-mesh, 10×10×10 k-mesh for the density of states): 67 s on 16 vCPUs (AMD EPYC)."]}}